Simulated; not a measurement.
{"step": "CH3CH2CH2CH3* → CH3CH2CH2CH2* + H*", "face": "γ-TiAl(110)", "about": "Part of a network of reactions for the thermal atomic layer deposition of TiAl on itself. The slab was cut from the crystal at rev-vdW-DF2's lattice (a = 2.808, c = 4.064 Å), and is 8.4 Å thick, with its lowest 57% of atoms held and Al outermost. Its indices are those of the usual four-atom cell, whose a is √2 times that one. In rev-vdW-DF2 it had the lowest surface energy, by only 1 to 3%, of 8 endings of 5 low-index faces that aren't polar, each in its smallest cell, at chemical potentials midway between those of the film's equilibria with its two neighbouring solids. In rev-vdW-DF2's tests of this slab with Cl, CO and an adatom, a finer k-mesh than the energies' moved an energy of adsorption by up to 0.02 eV (1.3%), a wider cell (where the site was the same) by 0.02 eV (1.4%), and more held layers by 0.09 eV (6.0%), where the percentages are of those energies' mean size. The film is taken to be this form of the crystal, though it may grow in another, or be amorphous. The clean slab has no moment in rev-vdW-DF2, but r²SCAN+rVV10 has a magnetic state that is 5 meV an atom lower, which isn't used.", "method": "Plane-wave PAW DFT in our DFT code. rev-vdW-DF2 made the structures and vibrations, from starts that learned potentials proposed, and r²SCAN+rVV10, optB88-vdW and RPBE are single points on those structures. optB88-vdW is close kin to rev-vdW-DF2, so their agreement shows little, and RPBE has no dispersion, so it binds large fragments too weakly. A star marks what is adsorbed. Each fragment is alone in its cell on a clean face, where a film that grows is crowded and rough. Energies are electronic, with no zero-point energy unless they say so. The slab is Al48Ti36, with its lowest 48 atoms held, in a cell of 1.37 nm² by 27.5 Å, with a dipole correction. Its k-mesh is 2×2 shifted for structures and 3×3 for energies, which are extrapolated from a Gaussian smearing of 0.2 eV. Each energy had a search for lower electronic states. rev-vdW-DF2's also tested for a magnet, and the other methods have spin only where it found one. Wavenumbers are with the slab held still, so by the reduced mass the stretch of a bond to one of its atoms is too low, by up to about half where that atom is much the lighter. Reactants and products are each at their lowest found, and apart, from runs that aren't among those timed here. Free molecules and solids were relaxed in rev-vdW-DF2 too, in cells and meshes of their own, and each method has one cutoff for them and the slab. Atoms count as bonded within 1.22 times the sum of their covalent radii plus 0.1 Å, and hollows of different stacking aren't told apart.", "search": "The learned potential PET-MAD began 18 scans and 40 guesses with the bonds half made, and refined the lowest, which it also tried at 24 other places. Another learned potential climbed from 32 copies of the lowest tops. DFT tried 4 of the lowest paths, and a lower one may exist. Moves between sites and conformers are taken to be faster than the step. One calculator jumped between all these structures, which is the likely cause of any warning on its trajectory's energy.", "known_errors": ["Against 15 barriers of small molecules on Ru, Rh, Ir and NiAl, derived from measurements (three are those of functionals that match molecular beams, one of them RPBE), the mean absolute error was 0.41 eV (46% of the mean size) in rev-vdW-DF2, 0.50 (55%) in r²SCAN+rVV10, 0.35 (39%) in optB88-vdW and 0.16 (18%) in RPBE. On average rev-vdW-DF2 put the 7 from the gas 0.56 eV (77%) too low, the 5 splittings on the surface 0.29 eV (31%) too low and the 3 recombinations 0.28 eV (22%) too high. In rev-vdW-DF2, 29 differences between them of over 0.2 eV (0.87 on average) were 58% off, and 86% had the right sign. So rev-vdW-DF2 missed our pass mark (0.2 eV and 25%, with differences under 50% off and 85% right in sign). RPBE met it. Trends between faces are barely tested. No measured case had a halogen, a precursor or a large ligand, or was on Mo or a silicide.", "A random 162 steps were searched again on PET-MAD alone, about three times as hard and from another seed. In rev-vdW-DF2 its top was over 0.1 eV lower (about 14% of a typical barrier) in 24, and that much higher in 11. Only 10 of the lower ones were converged saddles that lead to the products, and those were at most 0.5 eV lower.", "As a test of the program alone, VASP made r²SCAN+rVV10 single points on the same structures for 1099 steps of smaller fragments without spin. Its barriers differed from our DFT code's by a mean 0.004 eV (0.6% of their mean size), and by at most 0.03."], "outcome": "The top is a saddle that was converged on DFT's forces, with a negative curvature along its mode. DFT relaxations from its two sides gave the structures before and after it. Those could stop at 0.05 eV/Å, so either may be a shelf and no true minimum.", "top_above_the_reactants_eV": {"rev-vdW-DF2": 1.53, "r²SCAN+rVV10": 1.56, "optB88-vdW": 1.6, "RPBE": 1.81, "range": "0.28 eV, 17% of their mean size (0.07 eV without RPBE)"}, "top_above_the_free_molecule_eV": {"rev-vdW-DF2": 1.18, "r²SCAN+rVV10": 1.23, "optB88-vdW": 1.17, "RPBE": 1.95, "range": "0.78 eV, 56% of their mean size (0.06 eV without RPBE)", "signs": "agree"}, "reaction_energy_eV": {"rev-vdW-DF2": 0.21, "r²SCAN+rVV10": 0.22, "optB88-vdW": 0.2, "RPBE": 0.47, "range": "0.27 eV, 98% of their mean size (0.02 eV without RPBE)", "signs": "agree"}, "rates": {"about": "By transition-state theory, at kT/h over the highest in free energy of the top and the two sides, with no tunnelling, diffusion or count of equivalent paths. Where two fragments meet, a constant is per site, and is to be multiplied by both coverages. The adsorbate's atoms vibrate harmonically on a rigid slab, with imaginary modes and those under 50 cm⁻¹ raised to that, which understates the entropy of what is loosely bound.", "°C": [200, 300, 400], "forward": {"rev-vdW-DF2_zero_point_change_to_the_top_eV": -0.18, "rev-vdW-DF2_prefactor_over_the_top_at_300_°C_per_s": "5.4e+11", "log10_rate_constant_per_s": {"rev-vdW-DF2": [-2.6, -0.1, 1.7], "r²SCAN+rVV10": [-2.9, -0.3, 1.5], "optB88-vdW": [-3.3, -0.7, 1.2], "RPBE": [-5.6, -2.6, -0.4], "range": [3.0, 2.5, 2.1], "range_without_RPBE": [0.7, 0.6, 0.5]}}, "backward": {"rev-vdW-DF2_zero_point_change_to_the_top_eV": -0.05, "rev-vdW-DF2_prefactor_over_the_top_at_300_°C_per_s": "8.6e+12", "log10_rate_constant_per_s": {"rev-vdW-DF2": [-0.7, 1.8, 3.5], "r²SCAN+rVV10": [-0.9, 1.6, 3.3], "optB88-vdW": [-1.5, 1.1, 2.9], "RPBE": [-0.9, 1.6, 3.3], "range": [0.8, 0.7, 0.6], "range_without_RPBE": [0.8, 0.7, 0.6]}}, "from_the_gas": {"about": "Of an ideal gas that is trapped at every collision, and then either leaves or takes this step, on 15 sites a nm².", "collisions_per_site_and_s_at_10_Pa": [11000.0, 9600.0, 8900.0], "log10_chance_per_collision": {"rev-vdW-DF2": [-14.8, -12.8, -11.3], "r²SCAN+rVV10": [-15.4, -13.2, -11.6], "optB88-vdW": [-14.7, -12.7, -11.2], "RPBE": [-23.0, -19.5, -17.0], "range": [8.3, 6.8, 5.8], "range_without_RPBE": [0.7, 0.5, 0.4]}}}, "in_rev-vdW-DF2": {"apart": {"CH3CH2CH2CH3*": "no bond to the slab", "CH3CH2CH2CH2*": "C to 1 Al", "H*": "H to 1 Al and 2 Ti"}, "along_the_path": {"before": {"eV_against_the_top_on_the_structures_mesh": -1.52, "parting_C1–H2_Å": 1.1, "bonded": "no bond to the slab"}, "top": {"eV_against_the_top_on_the_structures_mesh": 0.0, "parting_C1–H2_Å": 1.56, "bonded": "C to 1 Al; H to 1 Al"}, "after": {"eV_against_the_top_on_the_structures_mesh": -1.54, "parting_C1–H2_Å": 2.9, "bonded": "C to 1 Al; H to 1 Al and 2 Ti"}}, "at_the_top": {"bonds_to_the_slab_Å": {"C1–Al(s)": [2.26], "H2–Al(s)": [1.77]}, "own_bonds_Å": {"C1–C5": 1.52, "C5–C8": 1.53, "C8–C11": 1.52}, "bader_charge_e": -0.76, "bader_charges_e": {"C1": -0.4, "C5": 0.04, "C8": 0.06, "C11": 0.03}, "work_function_eV": {"clean": 4.29, "with_it": 4.01}, "largest_move_of_a_slab_atom_Å": 0.19, "wavenumbers_cm-1": "1340i 26 33 80 102 121 187 237 265 298 433 593 693 774 838 856 964 998 1039 1048 1106 1155 1214 1262 1275 1324 1340 1363 1403 1410 1422 1445 1448 2823 2832 2868 2918 2933 2936 2978 2992 3006", "structure_Å": "C1 0.00 0.00 2.11; H2 0.59 0.15 0.68; H3 -1.03 -0.16 2.50; H4 0.52 -0.97 2.20; C5 0.70 1.13 2.85; H6 1.50 1.55 2.20; H7 1.22 0.73 3.74; C8 -0.23 2.27 3.29; H9 -0.85 2.59 2.42; H10 -0.95 1.88 4.03; C11 0.52 3.47 3.84; H12 1.17 3.91 3.07; H13 1.15 3.19 4.69; H14 -0.17 4.26 4.17; Al(s) -1.10 0.22 0.15"}}, "notes": ["In RPBE the reactant lies above the free molecule at this structure, so that method's rates here mean little.", "No barrier was sought between the gas and its adsorbed state."], "notes_on_the_results": {"doubts": ["The minimum just after the top lies 0.21 eV below the products apart, so the way back from there is that much higher."]}, "run_times": ["a search for a fragment's poses with the learned potential PET-MAD (98 atoms): 580 s on 16 vCPUs (AMD EPYC).", "a search for a step's saddles with the learned potential PET-MAD (98 atoms): 1,763 s on 16 vCPUs (Intel Xeon).", "rev-vdW-DF2 search for a saddle and its ends in our DFT code, with the learned potential PET-MAD choosing the steps, 2 runs (98 atoms): 962 to 1,137 s each on 16 vCPUs (AMD EPYC).", "rev-vdW-DF2 relaxation of a slab in our DFT code (84 atoms): 24 s on 16 vCPUs (AMD EPYC).", "rev-vdW-DF2 single point on a slab in our DFT code, with a search for lower electronic states, 3 runs (84 to 98 atoms): 22 to 315 s each on 16 vCPUs (AMD EPYC).", "r²SCAN+rVV10 single point on a slab in our DFT code, with a search for lower electronic states, 2 runs (84 to 98 atoms): 122 to 541 s each on 16 vCPUs (AMD EPYC, Intel Xeon).", "optB88-vdW single point on a slab in our DFT code, with a search for lower electronic states, 2 runs (84 to 98 atoms): 37 to 95 s each on 16 vCPUs (AMD EPYC, Intel Xeon).", "RPBE single point on a slab in our DFT code, with a search for lower electronic states, 2 runs (84 to 98 atoms): 27 to 210 s each on 16 vCPUs (AMD EPYC, Intel Xeon).", "searches for saddles and their ends with a learned potential, and not DFT (98 atoms): 20 s on one shared H100.", "rev-vdW-DF2 force constants of an adsorbate by finite differences in our DFT code, 3 runs (98 atoms): 366 to 1,931 s each on 16 vCPUs (AMD EPYC, Intel Xeon)."]}